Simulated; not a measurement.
{"material": "R-3m YOF(0001) on Pm-3m RuAl(111)", "what": "A dielectric film's permittivity, and the inverse capacitance of its ideal interface, calculated in r²SCAN+rVV10", "check_against_measurements": "The interface capacitance from this method failed its check against measurements, so it is only an ideal, abrupt interface's and shouldn't be taken for a real device's. On six measured capacitors it did worse than guessing, being about 60 m²/F too low for two of amorphous Al₂O₃, for which sapphire stood in, and from 7 too low to 9 too high for the others. The permittivities were far better than guessing, but also missed the bars that were set beforehand: the static one through a few crystals with soft modes, and the electronic one narrowly.", "cell": {"method": "Both lattices are from r²SCAN+rVV10 in VASP, and the electrode is strained to fit the film. This is the pair's smallest fit, whose faces needn't be those that would grow. The learned potential PET-MAD, with D3's dispersion, relaxed 32 placings and chose the endings and how the two lie. r²SCAN+rVV10 in our DFT code then relaxed the stack to 0.01 eV/Å, within any symmetry that it nearly had, and with the electrode's last 3 Å held where that potential left it. The DFT runs have no spin. It wasn't searched for unstable modes, and nothing tests whether the two would react.", "film": {"bulk_lattice_lengths_A": [3.786, 3.786, 18.832], "atoms": 96, "thickness_between_outer_atoms_A": 23.8, "plane_at_the_interface_before_relaxing": "4 F"}, "electrode": {"bulk_lattice_lengths_A": [2.979, 2.979, 2.979], "atoms": 36, "thickness_between_outer_atoms_A": 8.8, "plane_at_the_interface_before_relaxing": "3 Ru", "strain_in_the_plane": "+3.8% and +3.8%"}, "shortest_distance_across": "2.46 Å, from the electrode's Ru to the film's F"}, "definitions": "The permittivity is along the film's normal. For a film of thickness t, 1/C per area is t/(ε ε₀) plus this one interface's inverse capacitance, and a capacitor's other interface adds its own. t counts from where the film would begin if all its atoms had the density of its middle, and each Å by which that plane is moved into the film adds 11.29/ε m²/F. A negative value only means that the film acts thinner than t. The added oxide thickness is the same quantity in Å of SiO₂. The electrode's imperfect screening is included. A small part of that, the Fermi level's rise within its bands, was worked out from its levels outside the program. Here t counts from 1.31 Å above the electrode's highest atom. Our DFT code's own output counts t from the input's dielectric_boundary, midway between the two sides, and lacks that small part, so it prints another value.", "with_relaxed_ions": {"method": "r²SCAN+rVV10, on 4×4 k-points with 0.15 eV of Gaussian smearing. A charged sheet over the film draws in 3×10¹² electrons per cm², and the values come from a straight line through the potential's change in the film. The ions relax in its field, at 0 K, with the film free along its normal and in shear but clamped in its plane. Constant forces cancel those that the first relaxation left.", "program": "Our DFT code (PAW, 500 eV)", "known_error": "The permittivity was a median of 4% from measurements at room temperature, on 39 crystals, but four of the five measured above 30 came out 18 to 110% too high. The inverse capacitance failed its check, and in trials on about 40 stacks a thicker film, a tighter relaxation or an electrode's finer k-mesh moved it by up to 0.8 m²/F, but for one that then fell into another structure.", "warnings": ["Some of these results are doubtful; see the notes after them."], "errors_from_the_lines_bend_and_any_leak_alone": {"permittivity": 0.8, "inverse_capacitance_m2_per_F": 0.9}, "static_permittivity": 11.3, "inverse_interface_capacitance_m2_per_F": 0.4, "added_oxide_thickness_A": 0.1, "notes_on_the_results": {"warnings": ["The gate stack's results may be inaccurate because the permittivity varies by 7.3% near the middle of the film. Use a thicker film of one material."]}}, "with_frozen_ions": {"method": "r²SCAN+rVV10, on 4×4 k-points with 0.15 eV of Gaussian smearing. A charged sheet over the film draws in 3×10¹² electrons per cm², and the values come from a straight line through the potential's change in the film. The ions are frozen.", "program": "Our DFT code (PAW, 500 eV)", "known_error": "The permittivity was 5% too high on average, against 36 measured crystals. This inverse capacitance wasn't compared with measurements. A k-mesh twice as fine moved it by up to 0.3 m²/F on ten electrodes. VASP repeated it within 0.5 on five of the six stacks that had a value in both codes.", "warnings": ["Some of these results are doubtful; see the notes after them."], "why_null": "The inverse capacitance's own estimated error is 1.7 m²/F.", "errors_from_the_lines_bend_and_any_leak_alone": {"permittivity": 0.1, "inverse_capacitance_m2_per_F": 2.0}, "electronic_permittivity": 3.11, "inverse_interface_capacitance_m2_per_F": null, "added_oxide_thickness_A": null, "notes_on_the_results": {"warnings": ["The gate stack's results may be inaccurate because the permittivity varies by 3.5% near the middle of the film. Use a thicker film of one material."]}}, "bulk_crystal": {"method": "The dielectric response of the film's bulk crystal in r²SCAN+rVV10, along the film's normal, at 0 K and in a fixed cell", "program": "our DFT code", "known_error": "Against measurements, the electronic value was 5% too high on average (41 crystals). The static one was a median of 5% off (43), but up to 60% too high where a mode is soft, and over three times too high in rutile.", "pressure_at_this_lattice_GPa": 0.0, "static_permittivity": 11.3, "electronic_permittivity": 3.11}, "structure": {"about": "As relaxed above. The first 96 atoms are the film's.", "cell_in_the_plane_A": [[7.572, 0.0], [-3.786, 6.558]], "symbols": "F Y O O Y F F Y O O Y F F Y O O Y F F Y O O Y F F Y O O Y F F Y O O Y F F Y O O Y F F Y O O Y F F Y O O Y F F Y O O Y F F Y O O Y F F Y O O Y F F Y O O Y F F Y O O Y F F Y O O Y F F Y O O Y F Al Ru Al Ru Al Ru Al Ru Al Ru Al Ru Al Ru Al Ru Al Ru Al Ru Al Ru Al Ru Al Ru Al Ru Al Ru Al Ru Al Ru Al Ru", "positions_A": "-0.14 1.92 40.58; -2.03 3.01 39.52; 1.75 0.82 38.95; 1.75 3.01 37.27; 1.75 0.82 36.70; -0.14 1.92 35.66; 1.75 0.82 34.29; -0.14 1.92 33.25; -0.14 -0.27 32.69; -0.14 1.91 30.98; -2.03 3.01 30.42; 1.75 0.82 29.38; 1.75 3.01 28.02; 1.75 0.82 26.97; -0.14 1.91 26.42; 1.75 0.82 24.70; -0.14 1.91 24.15; -0.14 -0.27 23.10; -0.14 1.90 21.74; -2.02 3.00 20.70; 1.75 0.83 20.14; 1.73 3.04 18.44; 1.77 0.82 17.89; -0.01 1.92 16.76; -2.03 5.19 40.58; -3.93 6.29 39.52; -0.14 4.10 38.95; 3.65 -0.27 37.27; -0.14 4.10 36.70; -2.03 5.19 35.66; -0.14 4.10 34.29; -2.03 5.19 33.25; -2.03 3.01 32.69; -2.03 5.19 30.98; -3.93 6.29 30.42; -0.14 4.10 29.38; -0.14 6.29 28.02; -0.14 4.10 26.97; -2.03 5.19 26.42; -0.14 4.10 24.70; -2.03 5.19 24.15; -2.03 3.01 23.10; -2.04 5.20 21.74; -0.14 -0.27 20.69; -0.14 4.10 20.15; -0.16 6.25 18.44; -0.14 4.10 17.85; -2.09 5.07 16.76; 3.65 1.92 40.58; 1.75 3.01 39.52; 5.54 0.82 38.95; -2.03 3.01 37.27; 5.54 0.82 36.70; 3.65 1.92 35.66; 5.54 0.82 34.29; 3.65 1.92 33.25; 3.65 -0.27 32.69; 3.65 1.91 30.98; 1.75 3.01 30.42; 5.54 0.82 29.38; 5.54 3.01 28.02; 5.54 0.82 26.97; 3.65 1.91 26.42; 5.54 0.82 24.70; 3.65 1.91 24.15; 3.65 -0.28 23.10; 3.65 1.91 21.75; 1.75 3.01 20.70; 5.53 0.81 20.13; -1.99 3.01 18.44; 5.53 0.83 17.89; 3.65 1.91 17.03; 1.75 5.19 40.58; -0.14 6.29 39.52; 3.65 4.10 38.95; -0.14 -0.27 37.27; 3.65 4.10 36.70; 1.75 5.19 35.66; 3.65 4.10 34.29; 1.75 5.19 33.25; 1.75 3.01 32.69; 1.75 5.19 30.98; -0.14 6.29 30.42; 3.65 4.10 29.38; 3.65 6.29 28.02; 3.65 4.10 26.97; 1.75 5.19 26.42; 3.65 4.10 24.70; 1.75 5.19 24.15; 1.75 3.01 23.10; 1.76 5.19 21.74; -0.15 6.28 20.70; 3.65 4.09 20.14; -3.93 6.28 18.43; 3.64 4.09 17.89; 1.68 5.29 16.76; 3.65 6.27 6.00; 6.17 1.89 6.68; 4.91 4.08 7.53; 3.65 6.26 8.42; 6.17 1.90 9.21; 4.91 4.08 10.02; 3.65 6.27 10.94; 6.15 1.90 11.76; 4.93 4.13 12.47; 3.65 6.27 13.46; 6.49 1.88 14.30; 1.53 1.90 14.83; 3.65 1.90 6.00; 2.39 4.08 6.68; 1.12 6.27 7.53; 3.65 1.89 8.42; 2.38 4.08 9.21; 1.12 6.27 10.02; 3.65 1.89 10.96; 2.39 4.06 11.76; 1.15 6.22 12.47; 3.64 1.89 13.70; 2.23 4.37 14.30; 4.71 3.72 14.83; -0.14 4.08 6.00; -1.40 6.27 6.68; 1.12 1.90 7.53; -0.14 4.08 8.42; -1.40 6.26 9.21; 1.12 1.89 10.02; -0.14 4.08 10.95; -1.39 6.28 11.76; 1.06 1.89 12.47; -0.14 4.08 13.49; -1.58 5.99 14.30; 4.70 0.06 14.83"}, "run_times": ["structure search with the learned potential PET-MAD and D3 (132 atoms): 206 s on 16 vCPUs (AMD EPYC).", "r²SCAN+rVV10 relaxation of the stack in our DFT code (132 atoms): 615 s on 16 vCPUs (AMD EPYC).", "r²SCAN+rVV10 gating of the stack with frozen ions in our DFT code (132 atoms): 687 s on 16 vCPUs (AMD EPYC).", "r²SCAN+rVV10 gating of the stack with relaxed ions in our DFT code (132 atoms): 1,891 s on 32 vCPUs (AMD EPYC).", "r²SCAN+rVV10 dielectric response of the bulk crystal in our DFT code (6 atoms): 47 s on 16 vCPUs (AMD EPYC)."]}